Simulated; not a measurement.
{"formula": "Sc5Pd4In", "space_group": "P4/mmm", "property": "electric field gradients and quadrupole couplings", "method": {"name": "r²SCAN", "program": "our DFT code", "known_error": "In our tests on 74 crystals, 83 quadrupole couplings of various elements lay typically 10% from the measured ones, and within 25% four times in five, though small ones can be far off."}, "notes": ["The gradients are for atoms at rest. Vzz is the tensor's principal value of largest size. A coupling is the size of eQVzz/h, for the isotope's tabulated quadrupole moment Q (Stone, IAEA, INDC(NDS)-0833, 2021). A site's number counts its element's sites in the structure's order.", "Spin–orbit coupling is left out, which can move the gradients at and beside In. In our tests it moved some heavy elements' by next to nothing, and Bi's in Bi₂Se₃ by over half."], "caution": "Some of these results are doubtful; see the notes after them.", "values": {"sites": {"Sc1": {"Vzz_1e21_V_per_m2": null}, "Sc2": {"Vzz_1e21_V_per_m2": -0.35, "asymmetry": 0.0, "isotope": "45Sc", "quadrupole_coupling_size_MHz": 1.87, "highest_NQR_line_MHz": 0.4}, "Sc3": {"Vzz_1e21_V_per_m2": 0.47, "asymmetry": 0.0, "isotope": "45Sc", "quadrupole_coupling_size_MHz": 2.48, "highest_NQR_line_MHz": 0.532}, "Pd1": {"Vzz_1e21_V_per_m2": 0.62, "asymmetry": 0.0, "isotope": "105Pd", "quadrupole_coupling_size_MHz": 9.96, "highest_NQR_line_MHz": 2.99}, "Pd2": {"Vzz_1e21_V_per_m2": 1.31, "asymmetry": 0.0, "isotope": "105Pd", "quadrupole_coupling_size_MHz": 20.9, "highest_NQR_line_MHz": 6.28}, "In": {"Vzz_1e21_V_per_m2": -7.13, "asymmetry": 0.0, "Vzz_axis": "along c", "isotope": "115In", "quadrupole_coupling_size_MHz": 133, "highest_NQR_line_MHz": 22.2}}}, "structure": {"cell": {"a": 3.308, "c": 17.168}, "sites": [["Sc", "1a", 0, 0, 0], ["Sc", "2g", 0, 0, 0.1913], ["Sc", "2g", 0, 0, 0.3811], ["Pd", "2h", 0.5, 0.5, 0.0955], ["Pd", "2h", 0.5, 0.5, 0.288], ["In", "1d", 0.5, 0.5, 0.5]], "relaxed_in": "r²SCAN", "starting_structure": "a calculated one from the Alexandria database"}, "ground_state": {"method": "r²SCAN", "program": "our DFT code", "energy_above_hull_meV_per_atom": 13, "magnetic_order": "none"}, "notes_on_the_results": {"notes": ["In 10²¹ V/m², Vzz comes out as −0.18 (asymmetry 0.00) at Sc1. That isn't given as a value, since it changes much with the k-points.", "By Löwdin's projections, In's p orbital along the axis of Vzz holds 1.04 electrons, and the two across it 0.81 each on average. These counts move charge from anions to cations, so they compare only between sites with like neighbours, and to about 0.03 electron. In our tests such counts followed large changes of a gradient, but not always those of about 10%.", "The gradient at Pd1 and Pd2 is what is left of large parts that cancel. In our repeats of gradients over 0.3 × 10²¹ V/m² that passed our other checks, our DFT code's and VASP's sizes differed by over a quarter at 3 of 36 sites of Pd and 12 of 55 of Pt.", "At Sc2, Sc3, Pd1 and Pd2, a coarser mesh of k-points may change the gradient by up to a quarter, or by 0.04 × 10²¹ V/m² where it is small."]}, "run_times": {"this_property": ["Our DFT code, r²SCAN single point with electric field gradients, 2 runs (10 atoms): 11 s (1,024 k-points) and 18 s (2,166 k-points) on 16 vCPUs (AMD EPYC).", "Our DFT code, r²SCAN single point (10 atoms, 484 k-points): 28 s on 4 vCPUs (AMD EPYC).", "Together these used 9.6 vCPU-minutes."]}}